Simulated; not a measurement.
{"formula": "Bi2Se3", "space_group": "R-3m", "property": "lattice thermal conductivity", "of": {"temperature_K": 300}, "method": {"name": "the phonons' Boltzmann equation with three-phonon, four-phonon and isotope scattering, and wave-like tunnelling between branches, on forces from r²SCAN+rVV10", "program": "The DFT code, phono3py 4.13 and FourPhonon 1.3, with our own scripts for the force constants", "known_error": "In our test of r²SCAN+rVV10 near 300 K on 14 crystals of layers or chains, and none of molecules, it was typically a factor of 1.4 from the measured value, and mostly too high."}, "notes": ["The conductivity is a mean over directions, for the perfect lattice as it is at 0 K, whether or not that survives to this temperature.", "The force constants were fitted to the forces in 114 randomly displaced supercells, with Born charges found by perturbation theory with r²SCAN.", "Across weak bonds the value is the least sure: in three layered crystals, other random supercells moved it by 11 to 24%, and the ratio of the best direction to the worst by up to 37%.", "The strongest bonds set the cubic forces' share, which says little of a loosely held atom.", "The carriers' medians are weighted by the heat that each mode carries, and that of the free path needn't be the product of the other two. These medians follow whichever modes still carry the heat, so more scattering can raise them.", "The carriers' speed along a direction is only its part that way, and the figures that name no direction are of the mean.", "Branches are counted from the lowest at each wavevector.", "The phonons' mesh has 2,601 wavevectors, and a listed mode's share of the heat is that of all its equivalent wavevectors together. The modes nearest Γ also stand for the longer waves that the mesh misses, so their shares, and those of the lowest frequencies, depend on the mesh.", "Tunnelling between branches is in the conductivity, and is left out of the shares of the heat and of the medians. Tunnelling isn't calculated again for any figure in grains, with one isotope or without four-phonon scattering.", "The grains' walls are taken to scatter every phonon.", "Wavevectors q are in the reciprocal axes of the conventional cell.", "The vibrations are calculated without spin–orbit coupling, which can shift them with such heavy atoms.", "The remaining notes are on the crystal's structure and ground state.", "Without spin–orbit coupling, the gap in r²SCAN+rVV10 of a compound of Pb, Bi or Po can be far wider than the real one, as it is in PbTe and Bi₂Te₃.", "With spin–orbit coupling a gap in r²SCAN+rVV10 is usually too narrow, so it needn't be nearer the real one than the gap without."], "values": {"conductivity_W_per_m_K": 2.1, "conductivity_by_axis_W_per_m_K": {"a": 2.7, "b": 2.7, "c": 0.83}, "isotopically_pure_conductivity_W_per_m_K": 2.1, "conductivity_in_100_nm_grains_W_per_m_K": 1.4, "lattice_thermal_diffusivity_mm2_per_s": 1.5, "isochoric_heat_capacity_MJ_per_m3_K": 1.39, "heat_carriers": {"median_free_path_nm": 34, "median_speed_km_per_s": 1.5, "median_lifetime_ps": 23, "percent_of_heat_capacity_that_carries_half_the_heat": 1.2}, "heat_carriers_along_the_best_direction": {"median_speed_km_per_s": 1.2, "median_lifetime_ps": 20, "percent_of_heat_capacity_that_carries_half_the_heat": 1.0}, "heat_carriers_along_the_worst_direction": {"median_speed_km_per_s": 0.99, "median_lifetime_ps": 71, "percent_of_heat_capacity_that_carries_half_the_heat": 0.11}, "frequency_below_which_heat_is_carried_cm-1": {"50%": 27, "90%": 98}, "percent_of_heat_by_frequency_cm-1": {"0 to 20": 37, "20 to 40": 35, "40 to 60": 10, "60 to 80": 6, "80 to 100": 3, "100 to 120": 4, "120 to 140": 2, "over 140": 4}, "percent_of_heat_by_branch": {"1": 30, "2": 22, "3": 25, "4": 5, "5": 4, "6": 3, "7 to 15": 12}, "modes_that_carry_the_most_heat": [{"branch": 3, "at": "q = (1/17, 0, 0)", "equivalent_wavevectors": 6, "frequency_cm-1": 18, "speed_km_per_s": 3.3, "lifetime_ps": 50, "percent_of_heat": 3.9}, {"branch": 3, "at": "q = (1/17, 0, 1/3)", "equivalent_wavevectors": 6, "frequency_cm-1": 18, "speed_km_per_s": 2.8, "lifetime_ps": 78, "percent_of_heat": 3.5}, {"branch": 3, "at": "q = (0, 0, 1/3)", "equivalent_wavevectors": 2, "frequency_cm-1": 8, "speed_km_per_s": 2.1, "lifetime_ps": 370, "percent_of_heat": 2.5}, {"branch": 1, "at": "q = (1/17, 0, 0)", "equivalent_wavevectors": 6, "frequency_cm-1": 8, "speed_km_per_s": 1.7, "lifetime_ps": 120, "percent_of_heat": 2.5}, {"branch": 2, "at": "q = (1/17, 0, 0)", "equivalent_wavevectors": 6, "frequency_cm-1": 11, "speed_km_per_s": 2.0, "lifetime_ps": 89, "percent_of_heat": 2.4}, {"branch": 2, "at": "q = (0, 1/17, 1/3)", "equivalent_wavevectors": 6, "frequency_cm-1": 9, "speed_km_per_s": 1.7, "lifetime_ps": 150, "percent_of_heat": 2.3}, {"branch": 3, "at": "q = (0, 1/17, 1/3)", "equivalent_wavevectors": 6, "frequency_cm-1": 22, "speed_km_per_s": 3.1, "lifetime_ps": 32, "percent_of_heat": 1.7}, {"branch": 1, "at": "q = (0, 1/17, 1/3)", "equivalent_wavevectors": 6, "frequency_cm-1": 8, "speed_km_per_s": 1.2, "lifetime_ps": 200, "percent_of_heat": 1.6}], "heat_capacity_weighted_anharmonic_linewidth_percent_of_frequency": 3.6, "cubic_forces_at_classical_thermal_displacements_percent_of_harmonic": 20, "four_phonon_percent_of_heat_carrying_phonons_scattering": 6, "tunnelling_percent_of_conductivity": 7}, "measured": ["The measured thermal conductivity of the lattice is about 1.63 W/(m K), in the basal plane, the lattice's part, at room temperature, on a bulk sample (quoted by Paulatto et al., arXiv:1912.06440, 2019).", "Defects scatter too, so a real sample's value tends to lie below a perfect crystal's.", "Measured: thermal conductivity 2.4 W/(m K) (tetradymite, 300 K).", "Measured: thermal conductivity 2.39 W/(m K) (in the basal plane, 300 K, less the electrons' part, lattice part).", "Measured: thermal conductivity 2.4 W/(m K) (298 K).", "Measured: thermal conductivity 2.5 W/(m K) (in the basal plane, 300 K).", "Measured: thermal conductivity 1.8 W/(m K) (300 K, less the electrons' part)."], "structure": {"cell": {"a": 4.144, "c": 29.347}, "sites": [["Bi", "6c", 0, 0, 0.3992], ["Se", "3a", 0, 0, 0], ["Se", "6c", 0, 0, 0.2145]], "relaxed_in": "r²SCAN+rVV10", "starting_structure": "a measured one from the Crystallography Open Database"}, "ground_state": {"method": "r²SCAN+rVV10", "program": "dft", "energy_above_hull_meV_per_atom": 0, "magnetic_order": "none"}, "notes_on_the_results": {"notes": ["The conductivity would be 7% higher without four-phonon scattering, and 2% lower in the relaxation-time approximation.", "Our own correction for the longest sound waves, which phono3py's mesh samples poorly, gives 9% of the conductivity.", "A separate calculation of its harmonic spectrum, by frozen waves, found no imaginary mode at its own wavevectors."]}, "run_times": {"this_property": ["Drawing of randomly displaced supercells: 1 s on 4 vCPUs (AMD EPYC).", "r²SCAN+rVV10 single point, 70 runs: from 17 s (25 atoms, 12 k-points) to 94 s (30 atoms, 36 k-points) on 16 vCPUs, summing to 47 min.", "r²SCAN+rVV10 single point, 48 runs: from 38 s (20 atoms, 12 k-points) to 98 s (25 atoms, 8 k-points) on 4 vCPUs, summing to 58 min.", "r²SCAN DFPT permittivity and Born charges with their ground state (5 atoms, 338 k-points, 3,136-point k-mesh for the field's response in a reduced basis): 23 min on 16 vCPUs (Intel Xeon).", "phono3py and FourPhonon, phonon Boltzmann transport with three-phonon scattering and randomly sampled four-phonon processes, after a fit of force constants to given forces (5 atoms, 2,601 three-phonon q-points): 3.5 min on 16 vCPUs (AMD EPYC).", "Together these used 23 vCPU-hours."]}}